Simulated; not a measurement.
{"subject": "Diffusion of one Ru adatom on Co(0001) with Pb in a quarter of its top layer", "series": ["Adatoms on Co(0001) with Pb in a quarter of its top layer, in which the adatom changes", "Ru adatoms on Co(0001), with a solute in a quarter of its top layer, in which the solute changes"], "substrate": "The cell has Co₆₀Pb₄ and one adatom, in 10.06 × 10.06 Å at 60°, and is 22.0 Å high. It was cut from the hcp crystal (a = 2.516 Å in RPBE, and r²SCAN+rVV10's c/a of 1.626), with close-packed rows along x, and its lowest 32 atoms are held. The added element's arrangement is a chosen model, p(2×2), and wasn't compared with others, such as mixed, clustered or misfitted ones. In RPBE the slab's moments of over 0.3 μB are all parallel. The clean slab was relaxed in each semilocal method, also from one random shake, which found nothing lower by over 0.02 eV. No other reconstruction was tried, whatever the real face does.", "method": {"RPBE": "Plane-wave PAW in the DFT code, with a cutoff of 420 eV (the middle of a smooth one), 3 × 3 k-points centred on Γ, Gaussian smearing of 0.15 eV extrapolated to zero, and a dipole correction. Spin is collinear, with a free moment. Each site and saddle is converged to 0.03 eV/Å on DFT's own forces, and each saddle's DFT curvature along its path is negative or nearly zero, unless a doubt says otherwise. Forces had an SCF tolerance of 1e-6 eV an atom, which is looser than the default. Each energy had the default, and the program's search for lower electronic states. In a magnetic slab that search keeps the order of the slab's moments.", "r²SCAN+rVV10": "Converged in the same way at its own lattice constant (-2.1%), with a cutoff of 510 eV. Its points began at RPBE's, and it had no search of its own for other sites or paths.", "search": "The learned potential PET-OMat-S v1.0.0, corrected to this case's 20 RPBE points, proposed the structures. From 9 unlike places it found 2 sites and traced 1 path between sites, and 5 exchanges with one surface atom, of which DFT followed the lowest if it came within about 0.6 eV of the hops. Every energy here is DFT's, but which sites a saddle joins, and the stability of each point in other directions, rest on that corrected potential.", "left_out": "The energies have no zero-point or thermal part, and no spin–orbit coupling. The cell is neutral, and the surface has no defects but those named."}, "known_errors": ["No measurement on a strained, capped, alloyed or partly covered metal was compared. Against 87 measured barriers on flat faces, mostly of metals, r²SCAN+rVV10's median error is 26% (0.08 eV), more often too high than too low, which misses our mark of 20%. Between cases that share an adatom or a substrate and differ by over 0.1 eV, it has the right order in 169 of 186 pairs, with a mean error of 47% of the mean difference. The measurements have errors too, and those of different laboratories sometimes differ severalfold. On the 67 that all three have, the median errors are 25% in r²SCAN+rVV10, 26% in PBEsol and 19% in RPBE.", "Against 26 measured adsorption energies of metal atoms, nearly all on metals, r²SCAN+rVV10's median error is 26% (0.53 eV; always guessing the measured median gives 15%), and it binds too strongly in 21. That misses our mark of 10%.", "A harder search from other starts, begun on another potential, was made for 24 random cases of this sort. It changed none of 31 barriers by over 0.03 eV, and 2 more had a value in only one of the searches. Rearranged structures are only met by chance, and it met one over 0.1 eV below the usual search's lowest in 1 of those cases. In one its lowest site was 1.6 eV (20%) higher.", "In 15 random cases on flat metals, two more layers with a finer k-mesh and more vacuum changed barriers by a mean of 0.01 eV (2% of their mean size) and at most 0.03 eV, and adsorption energies by a mean of 0.04 eV (1% or less of their mean size) and at most 0.14 eV. In 1 case the larger cell gave no barrier. In one more the two cells' lowest sites were unlike structures, 2.8 eV apart.", "In 11 random cases on flat metals, a wider cell changed barriers by a mean of 0.01 eV (3% of their mean size) and at most 0.07 eV, and adsorption energies by a mean of 0.04 eV (1% of their mean size) and at most 0.11 eV. In one more the two cells' lowest sites were unlike structures, 1.1 eV apart."], "meanings": "An adsorption energy is from the clean slab and the free atom, and is negative where the atom binds. A barrier for hopping is the highest saddle on the lowest route that was found from the adatom's lowest site to a copy of it, less that site's energy. A structure counts as rearranged, and not as a site, if an atom of the slab has left its place, or if the adatom lies over 2 Å below where it would touch the slab from above (by covalent radii). In an exchange the adatom takes a surface atom's place, and that atom becomes the adatom. Its barrier also counts from the lowest site.", "doubts": ["Some of these results are doubtful; see the notes after them."], "energies_eV": {"barrier for hopping, in the easiest direction": {"RPBE": 0.917, "r²SCAN+rVV10": 0.94}, "barrier for exchange with a surface atom": {"RPBE": 1.075, "r²SCAN+rVV10": 1.151}, "adsorption energy": {"RPBE": -4.327, "r²SCAN+rVV10": -5.012}, "energy after an exchange, from the adatom's lowest site": {"RPBE": -1.243}, "adsorption energy in the rearranged structure": {"RPBE": -5.57}}, "rates_per_second": {"about": "At 25, 100, 250 and 400 °C, for crossing one copy of that saddle from the site that its barrier counts from, by transition-state theory with no tunnelling or recrossing. Every method takes RPBE's prefactors, which treat the adatom alone, on a held slab, as a quantum harmonic oscillator. The prefactors haven't been checked against measurements, and an error of 0.1 eV in a barrier changes a rate 49-fold at 25 °C and 5.6-fold at 400 °C.", "hopping, in the easiest direction": {"prefactor": "2.4e12, 2.4e12, 2.4e12, 2.4e12 (from vibrations of 3.1, 3.1 and 5.3 THz at the site, and 3.8 and 5.5 THz across the saddle)", "RPBE": "7.5e-4, 9.8e-1, 3.5e3, 3.2e5", "r²SCAN+rVV10": "3.1e-4, 4.8e-1, 2.1e3, 2.2e5"}, "exchange with a surface atom": {"prefactor": "2.4e12, 2.4e12, 2.4e12, 2.4e12 (assumed to be that for hopping in the easiest direction, so these rates may be tenfold off or more)", "RPBE": "1.6e-6, 7.2e-3, 1.0e2, 2.1e4", "r²SCAN+rVV10": "8.3e-8, 6.7e-4, 1.9e1, 5.7e3"}}, "routes_in_RPBE": {"barrier for hopping, in the easiest direction": "Routes of this height span the whole plane. On the corrected potential one of them has 2 moves, of 2.9 and 2.9 Å, and advances by (5.0, 0.0) Å.", "barrier for exchange with a surface atom": "On the corrected potential the Pb atom that is pushed out ends 4.5 Å from where the adatom was."}, "sites_and_saddles_in_RPBE": {"lowest site": {"place": "an fcc hollow (above no atom of the second layer)", "nearest_neighbours_A": "3 Co at 2.42, 3 Pb at 2.97", "height_over_the_clean_slab's_outermost_atom_A": 0.63, "most_displaced_atom_of_the_slab": "Pb, by 0.15 Å", "adatom's_Bader_charge_e": -0.29, "adatom's_Hirshfeld_moment_muB_along_the_top_layer's": 1.67, "change_in_the_work_function_eV": -0.12, "atoms_around_the_adatom_A": "Ru 0.00 0.00 0.00; Co 0.00 -1.51 -1.89; Co 1.31 0.76 -1.89; Co -1.31 0.76 -1.89; Pb 2.54 -1.46 -0.49; Pb 0.00 2.93 -0.49; Pb -2.54 -1.46 -0.49; Co 1.28 -0.74 -3.83; Co -1.28 -0.74 -3.83; Co 0.00 1.48 -3.83"}, "saddle of the hop": {"energy_over_the_lowest_site_eV": 0.917, "place": "0.3 Å from the site atop an atom", "nearest_neighbours_A": "1 Co at 2.23, 1 Pb at 2.70, 1 Pb at 2.86", "height_over_the_clean_slab's_outermost_atom_A": 0.64, "most_displaced_atom_of_the_slab": "Pb, by 0.53 Å", "adatom's_Bader_charge_e": -0.23, "adatom's_Hirshfeld_moment_muB_along_the_top_layer's": 1.6, "change_in_the_work_function_eV": -0.07, "adatom's_rough_share_of_the_motion_along_the_path": 0.87, "atoms_around_the_adatom_A": "Ru 0.00 0.00 0.00; Co -0.25 0.39 -2.19; Pb 1.31 -2.34 -0.32; Pb -1.43 2.44 -0.42; Co 2.24 0.07 -1.78; Co -1.24 -1.91 -1.79; Co 1.10 2.39 -1.84; Co -2.64 0.24 -1.85; Co -0.12 -1.27 -3.88; Co 1.15 0.94 -3.93"}, "saddle of the exchange": {"energy_over_the_lowest_site_eV": 1.075, "nearest_neighbours_A": "2 Co at 2.30, 1 Pb at 2.68", "height_over_the_clean_slab's_outermost_atom_A": 0.24, "most_displaced_atom_of_the_slab": "Pb, by 1.37 Å, with its neighbours 1 Ru at 2.68, 2 Co at 2.71 Å", "adatom's_Bader_charge_e": -0.23, "adatom's_Hirshfeld_moment_muB_along_the_top_layer's": 1.62, "change_in_the_work_function_eV": 0.04, "adatom's_rough_share_of_the_motion_along_the_path": 0.55, "atoms_around_the_adatom_A": "Ru 0.00 0.00 0.00; Co 0.05 1.66 -1.59; Co 1.46 -0.80 -1.59; Pb -2.27 -1.33 0.55; Co -2.33 1.11 -1.39; Co -0.20 -2.61 -1.40; Co 2.51 1.44 -1.47; Co -0.09 -0.06 -3.37; Pb 1.20 3.61 -0.04; Pb 3.73 -0.78 -0.04; Co -1.35 3.57 -1.50; Co 2.43 -2.96 -1.50"}, "end of the exchange": {"energy_over_the_lowest_site_eV": -1.243, "nearest_neighbours_A": "5 Co at 2.52, 1 Co at 2.53, 1 Co at 2.54, 2 Co at 2.56, 1 Pb at 2.80", "height_over_the_clean_slab's_outermost_atom_A": -1.16, "most_displaced_atom_of_the_slab": "Pb, by 1.96 Å, with its neighbours 2 Co at 2.78, 1 Ru at 2.80 Å", "adatom's_Bader_charge_e": -0.38, "adatom's_Hirshfeld_moment_muB_along_the_top_layer's": 0.61, "change_in_the_work_function_eV": 0.01, "atoms_around_the_adatom_A": "Ru 0.00 0.00 0.00; Co -1.27 0.73 -2.05; Co 0.00 -1.46 -2.05; Co 1.26 -2.18 -0.07; Co -1.26 2.19 -0.07; Co 1.26 2.19 -0.07; Co 2.52 0.00 -0.07; Co 1.28 0.74 -2.06; Co -1.26 -2.23 -0.07; Co -2.56 0.02 -0.07; Pb -1.37 -0.79 2.31; Co -2.51 -1.45 -2.04; Co 0.00 2.90 -2.04; Co 2.52 -1.45 -2.04; Co 0.00 0.00 -4.11"}, "other site 1": {"energy_over_the_lowest_site_eV": 0.033, "place": "an hcp hollow (above an atom of the second layer)", "nearest_neighbours_A": "3 Co at 2.42, 3 Pb at 2.96", "height_over_the_clean_slab's_outermost_atom_A": 0.61, "most_displaced_atom_of_the_slab": "Pb, by 0.17 Å", "adatom's_Bader_charge_e": -0.3, "adatom's_Hirshfeld_moment_muB_along_the_top_layer's": 1.66, "change_in_the_work_function_eV": -0.09, "atoms_around_the_adatom_A": "Ru 0.00 0.00 0.00; Co 1.33 -0.77 -1.87; Co 0.00 1.54 -1.87; Co -1.33 -0.77 -1.87; Pb 0.00 -2.92 -0.44; Pb 2.53 1.46 -0.44; Pb -2.53 1.46 -0.44; Co 0.00 0.00 -3.82"}}, "clean_surface": {"work_function_eV": {"RPBE": 3.81, "r²SCAN+rVV10": 4.12}, "largest_Hirshfeld_moment_of_an_atom_muB": {"RPBE": 1.81, "r²SCAN+rVV10": 1.84}}, "free_atom": {"moment_muB": {"RPBE": 4.0, "r²SCAN+rVV10": 4.0}}, "notes_on_the_results": {"doubts": ["The search met a structure in which the atom has gone beneath the surface, or displaced or reacted with its atoms, and which is 1.24 eV lower in RPBE. So any barriers are those of a metastable adatom. In RPBE that structure is the exchange's end."]}, "run_times": ["r²SCAN+rVV10 relaxation of a bulk metal in the DFT code (2 atoms): 14 s on 8 vCPUs (AMD EPYC).", "r²SCAN+rVV10 relaxation of a clean slab (64 atoms): 564 s on 16 vCPUs (AMD EPYC).", "RPBE relaxation of a bulk metal in the DFT code (2 atoms): 13 s on 8 vCPUs (AMD EPYC).", "RPBE relaxation of a clean slab, 2 runs (64 atoms): 35 to 204 s each on 16 vCPUs (AMD EPYC).", "search for sites and paths on the learned potential PET-OMat-S v1.0.0 (65 atoms): 168 s on 8 vCPUs (AMD EPYC).", "RPBE single points that steer the search in the DFT code, 5 runs (65 atoms): 83 to 352 s each on 16 vCPUs (AMD EPYC, AMD EPYC 9755, Intel Xeon, Intel Xeon 6975P-C).", "search for sites and paths on the learned potential PET-OMat-S v1.0.0, corrected to the DFT points so far, 3 runs (65 atoms): 177 to 269 s each on 8 vCPUs (AMD EPYC).", "RPBE points that settle a minimum, and its search for lower states, in the DFT code, 3 runs (65 atoms): 177 to 243 s each on 16 vCPUs (AMD EPYC).", "RPBE points that settle a saddle, and its search for lower states, in the DFT code, 2 runs (65 atoms): 228 to 416 s each on 16 vCPUs (AMD EPYC, AMD EPYC 9755).", "RPBE single point of a clean slab, with the search for lower states, in the DFT code (64 atoms): 131 s on 16 vCPUs (AMD EPYC).", "RPBE states of a free atom in the DFT code (1 atoms): 16 s on 8 vCPUs (AMD EPYC).", "RPBE single points for the adatom's vibrations in the DFT code, 2 runs (65 atoms): 259 to 290 s each on 16 vCPUs (Intel Xeon, Intel Xeon 6975P-C).", "r²SCAN+rVV10 single point of a clean slab, with the search for lower states, in the DFT code (64 atoms): 308 s on 16 vCPUs (AMD EPYC).", "r²SCAN+rVV10 states of a free atom in the DFT code (1 atoms): 43 s on 8 vCPUs (AMD EPYC).", "r²SCAN+rVV10 points that settle a minimum, and its search for lower states, in the DFT code, 2 runs (65 atoms): 425 to 518 s each on 16 vCPUs (Intel Xeon, Intel Xeon 6975P-C).", "r²SCAN+rVV10 points that settle a saddle, and its search for lower states, in the DFT code, 2 runs (65 atoms): 1,323 to 1,496 s each on 16 vCPUs (AMD EPYC 9755, Intel Xeon)."]}